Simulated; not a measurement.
{"formula": "Y6PtCu2", "space_group": "Immm", "property": "electric field gradients and quadrupole couplings", "method": {"name": "r²SCAN", "program": "dft", "known_error": "These runs use's own PAW data, which differ from the ground state's."}, "notes": ["The gradients are for atoms at rest. Vzz is the tensor's principal value of largest size. A coupling is the size of eQVzz/h, for the isotope's tabulated quadrupole moment Q (Stone, IAEA, INDC(NDS)-0833, 2021). A site's number counts its element's sites in the structure's order.", "Spin–orbit coupling is left out, which can move the gradients at and beside Pt. In our tests it moved some heavy elements' by next to nothing, and Bi's in Bi₂Se₃ by over half."], "structure": {"cell": {"a": 9.656, "b": 9.616, "c": 9.615}, "sites": [["Y", "8l", 0, 0.3004, 0.3285], ["Y", "8m", 0.1836, 0, 0.255], ["Y", "8n", 0.1756, 0.2627, 0], ["Pt", "2a", 0, 0, 0], ["Pt", "2c", 0.5, 0.5, 0], ["Cu", "4e", 0.3539, 0, 0], ["Cu", "4j", 0.5, 0, 0.3809]], "relaxed_in": "r²SCAN", "starting_structure": "a calculated one from the Alexandria database"}, "values": {"sites": {"Y1": {"Vzz_1e21_V_per_m2": 4.03, "asymmetry": 0.41}, "Y2": {"Vzz_1e21_V_per_m2": 5.3, "asymmetry": 0.66}, "Y3": {"Vzz_1e21_V_per_m2": -5.12, "asymmetry": 0.57}, "Pt1": {"Vzz_1e21_V_per_m2": 15.4, "asymmetry": 0.28, "Vzz_axis": "along a"}, "Pt2": {"Vzz_1e21_V_per_m2": -20.2, "asymmetry": 0.46, "Vzz_axis": "along b"}, "Cu1": {"Vzz_1e21_V_per_m2": -3.88, "asymmetry": 0.66, "isotope": "63Cu", "quadrupole_coupling_size_MHz": 20.6, "highest_NQR_line_MHz": 11.0}, "Cu2": {"Vzz_1e21_V_per_m2": -2.82, "asymmetry": 0.55, "isotope": "63Cu", "quadrupole_coupling_size_MHz": 15.0, "highest_NQR_line_MHz": 7.89}}}, "ground_state": {"method": "r²SCAN", "program": "dft", "energy_above_hull_meV_per_atom": 55, "magnetic_order": "none"}, "notes_on_the_results": {"notes": ["By Löwdin's projections in the DFT code, Pt1's d orbitals hold 8.98 electrons, and dxy + dx²−y² − (dxz + dyz)/2 − dz² is −0.04, with z along the axis of Vzz; Pt2's d orbitals hold 8.96 electrons, and dxy + dx²−y² − (dxz + dyz)/2 − dz² is −0.02, with z along the axis of Vzz. These counts move charge from anions to cations, so they compare only between sites with like neighbours, and to about 0.03 electron. A positive imbalance makes Vzz more positive, but uneven p orbitals, which aren't counted, often outweigh it.", "The gradient at Pt1 and Pt2 is what is left of large parts that cancel.", "At Y1, Y2, Y3, Cu1 and Cu2, a coarser mesh of k-points may change the gradient by up to a quarter, or by 0.04 × 10²¹ V/m² where it is small.", "We haven't compared a gradient at Pt1 and Pt2 with measurement, so the known error doesn't cover it."]}, "run_times": {"this_property": ["r²SCAN single point with electric field gradients (18 atoms, 500 k-points): 3.5 min on 4 vCPUs (Intel Xeon).", "r²SCAN single point with electric field gradients on a coarser k-mesh as a check (18 atoms, 192 k-points): 96 s on 4 vCPUs (Intel Xeon).", "r²SCAN single point (18 atoms, 192 k-points): 15 s on 16 vCPUs (AMD EPYC).", "Together these used 24 vCPU-minutes."]}}